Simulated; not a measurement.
{"formula": "Sr3Ca3SnS8", "space_group": "R-3m", "property": "Seebeck coefficient against doping and temperature", "of": {"carriers": "holes"}, "method": {"name": "Boltzmann equation at a constant relaxation time, on r²SCAN's bands with spin–orbit coupling and without rVV10", "program": "The DFT code and BoltzTraP2 26.3.1", "known_error": "In our only tests with gaps over 1 eV in r²SCAN, on three oxides and TiCoSb, whose gaps reach 2.2 eV, it fell short of all 14 measured coefficients, typically by a third."}, "notes": ["BoltzTraP2 interpolated the bands from 57 k-points that symmetry leaves distinct, and misses further points near the edges by about 2 meV.", "Each mass is that of one parabolic band with as many holes and the same conductivity or Seebeck coefficient.", "The values without an axis are for grains of all orientations side by side.", "While one sign of carrier conducts, the coefficient depends on how the relaxation time changes with energy, and not on its length. The second set of values has scattering in proportion to the density of states, which in doped crystals missed measurements by more, nearly always falling short, and sometimes had the wrong sign.", "Doping only moves the Fermi level in the static crystal's bands, which is crude at 10²¹ per cm³. Phonon drag and polarons are left out, and whether the crystal can be so doped or so heated isn't calculated.", "The remaining notes are on the crystal's structure and ground state.", "The gap in r²SCAN+rVV10 is typically 20 to 30% too narrow, by our tests."], "caution": "Some of these results are doubtful; see the notes after them.", "structure": {"cell": {"a": 8.135, "c": 20.4}, "sites": [["Sr", "9d", 0.5, 0, 0.5], ["Ca", "9e", 0.5, 0, 0], ["Sn", "3a", 0, 0, 0], ["S", "6c", 0, 0, 0.2545], ["S", "18h", 0.1533, 0.8467, 0.0721]], "relaxed_in": "r²SCAN+rVV10", "starting_structure": "a calculated one from the Alexandria database"}, "values": {"net_doping_per_cm3": [1e+18, 1e+19, 1e+20, 1e+21], "seebeck_coefficient_microvolt_per_K": {"300 K": [561, 365, 185, 82], "600 K": [686, 488, 297, 138], "900 K": [750, 553, 357, 174]}, "seebeck_coefficient_with_scattering_by_density_of_states_microvolt_per_K": {"300 K": [480, 286, 115, 24], "600 K": [591, 393, 204, 57], "900 K": [649, 461, 266, 93]}, "seebeck_coefficient_by_axis_microvolt_per_K": {"a": {"300 K": [559, 363, 184, 82], "600 K": [685, 488, 296, 138], "900 K": [750, 553, 357, 175]}, "c": {"300 K": [564, 368, 188, 82], "600 K": [688, 490, 298, 138], "900 K": [750, 553, 357, 173]}}, "conductivity_over_relaxation_time_1e18_per_ohm_m_s": {"300 K": [0.023, 0.22, 2.1, 18], "600 K": [0.019, 0.19, 1.9, 16], "900 K": [0.015, 0.15, 1.5, 13]}, "conductivity_over_relaxation_time_by_axis_1e18_per_ohm_m_s": {"a": {"300 K": [0.024, 0.23, 2.2, 19], "600 K": [0.02, 0.2, 1.9, 17], "900 K": [0.016, 0.16, 1.6, 14]}, "c": {"300 K": [0.021, 0.21, 2.0, 17], "600 K": [0.018, 0.18, 1.8, 16], "900 K": [0.015, 0.15, 1.4, 13]}}, "undoped_seebeck_coefficient_microvolt_per_K": {"900 K": -497}, "undoped_seebeck_coefficient_with_scattering_by_density_of_states_microvolt_per_K": {"900 K": -820}, "undoped_seebeck_coefficient_by_axis_microvolt_per_K": {"a": {"900 K": -499}, "c": {"900 K": -492}}, "undoped_conductivity_over_relaxation_time_1e18_per_ohm_m_s": {"900 K": 0.00076}, "undoped_conductivity_over_relaxation_time_by_axis_1e18_per_ohm_m_s": {"a": {"900 K": 0.00078}, "c": {"900 K": 0.00071}}, "undoped_carriers_of_each_sign_per_cm3": {"900 K": 1e+16}, "fermi_level_below_the_valence_band_top_eV": {"300 K": [-0.1, -0.04, 0.04, 0.17], "600 K": [-0.27, -0.15, -0.02, 0.14], "900 K": [-0.47, -0.29, -0.11, 0.09]}, "conductivity_mass_in_electron_masses": {"300 K": [1.2, 1.3, 1.3, 1.5], "600 K": [1.5, 1.5, 1.5, 1.7], "900 K": [1.8, 1.8, 1.9, 2.1]}, "seebeck_mass_in_electron_masses": {"300 K": [1.7, 1.7, 1.8, 2.9], "600 K": [2.2, 2.2, 2.3, 2.7], "900 K": [2.4, 2.4, 2.5, 2.5]}, "highest_power_factor_over_relaxation_time_1e10_W_per_m_K2_s": {"300 K": 12, "600 K": 31, "900 K": 40}, "doping_at_that_power_factor_per_cm3": {"300 K": 1e+21, "600 K": 1e+21, "900 K": 1e+21}, "seebeck_coefficient_at_that_power_factor_microvolt_per_K": {"300 K": 82, "600 K": 138, "900 K": 174}, "with_a_coefficient_of_at_least_100_microvolt_per_K": {"highest_power_factor_over_relaxation_time_1e10_W_per_m_K2_s": {"300 K": 11}, "doping_at_that_power_factor_per_cm3": {"300 K": 5e+20}, "seebeck_coefficient_at_that_power_factor_microvolt_per_K": {"300 K": 101}}, "gap_of_these_bands_eV": 1.46}, "ground_state": {"method": "r²SCAN+rVV10", "program": "dft", "energy_above_hull_meV_per_atom": 38, "magnetic_order": "none"}, "notes_on_the_results": {"notes": ["The bands have a gap of 1.46 eV, against a gap of 1.49 eV without spin–orbit coupling.", "Within 0.3 eV of their top, the valence bands have maxima at Γ (one valley, shared by 2 bands) and at Γ (one valley, 0.11 eV lower).", "The undoped values hang on the gap, and the coefficient above all on the assumption that electrons and holes have the same relaxation time. At 900 K they hold only for a perfect crystal, since a real one's defects can outnumber so few carriers. At 900 K the coefficient can be tens of μV/K off, since the sums count no state over 18 kT from the Fermi level. At 300 and 600 K the gap is too wide for the sums to give them.", "The highest power factor is sought among the dopings of 10¹⁷ to 10²¹ per cm³ that give the coefficient the carriers' own sign, and leave the Fermi level within 0.5 eV of the gap. At 300, 600 and 900 K it is still rising at one of those limits. At 300 K its coefficient is under 100 μV/K in size, so the carriers' own conduction of heat would leave a poor thermoelectric."]}, "run_times": {"this_property": ["r²SCAN single point, 2 runs (15 atoms): 13 s (3×3×3 k-mesh) and 17 s (5×5×5 k-mesh) on 4 vCPUs (AMD EPYC).", "r²SCAN single point with band energies, 2 runs (15 atoms, 3×3×3 k-mesh): 12 s (bands at 3 k-points) and 20 s (bands at 35 k-points) on 4 vCPUs (AMD EPYC).", "r²SCAN+SOC single point with band energies, 3 runs (15 atoms, 3×3×3 k-mesh): from 9 s (bands at 16 k-points) to 21 s (bands at 19 k-points) on 16 vCPUs, summing to 44 s.", "BoltzTraP2, band interpolation and Boltzmann transport (15 atoms, 17 bands, 57 irreducible k-points): 4 s on 4 vCPUs (AMD EPYC).", "BoltzTraP2, band interpolation and search for valleys (15 atoms, 17 bands, 57 irreducible k-points): 2 s on 4 vCPUs (AMD EPYC).", "Together these used 16 vCPU-minutes."]}}